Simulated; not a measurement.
{"formula": "LiCa2NpN4", "space_group": "I4/mmm", "property": "Bader charges", "method": {"name": "r²SCAN, with Bader's analysis of the density", "program": "our DFT code", "known_error": "In our tests on over 100 crystals, our DFT code's and VASP's mean charges of an element differed by 0.01 e in the median, and by about 0.3 e at most, in perchlorates, where our DFT code's match a calculation with all the electrons."}, "notes": ["Sites are numbered by element in the order of the structure's list, and are given only where an element's atoms differ by 0.05 e or more.", "A Bader charge is not an oxidation state: in a salt it's usually smaller, and in an alloy it also counts how the atoms share the space.", "Our own script averages the atoms' charges, and gives any maximum of the density on a bond between two like atoms of a non-metal or metalloid to those atoms.", "The values leave out spin–orbit coupling.", "The remaining notes are on the crystal's structure and ground state.", "The ground state's two gaps alone don't show whether spin–orbit coupling has inverted the bands.", "With spin–orbit coupling a gap in r²SCAN is usually too narrow, unless the bands are inverted, so it needn't be nearer the real one than the gap without."], "caution": "The crystal's structure or ground state is in some doubt; see the notes after the results.", "values": {"mean_charges_e": {"Li": 0.89, "Ca": 1.46, "Np": 2.37, "N": -1.54}, "charges_of_unlike_sites_e": {"N1": -1.58, "N2": -1.5}, "mean_basin_volumes_Å3": {"Li": 3.7, "Ca": 11.8, "Np": 14.7, "N": 16.5}}, "structure": {"cell": {"a": 4.583, "c": 10.288}, "sites": [["Li", "2a", 0, 0, 0], ["Ca", "4d", 0, 0.5, 0.25], ["Np", "2b", 0, 0, 0.5], ["N", "4c", 0, 0.5, 0], ["N", "4e", 0, 0, 0.3124]], "relaxed_in": "r²SCAN", "starting_structure": "a calculated one from the Alexandria database"}, "ground_state": {"method": "r²SCAN", "program": "our DFT code", "energy_above_hull_meV_per_atom": 63, "magnetic_order": "none"}, "notes_on_the_results": {"notes": ["The remaining notes are on the crystal's structure and ground state.", "In r²SCAN, a gap as narrow as this crystal's is often half the real one, or less."]}, "run_times": {"this_property": ["Our DFT code, r²SCAN single point with Bader charges (8 atoms, 400 k-points): 9 s on 4 vCPUs (AMD EPYC)."]}}